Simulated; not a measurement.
{"formula": "ZnScGaO4", "space_group": "R3m", "property": "lattice thermal conductivity", "of": {"temperature_K": 300}, "method": {"name": "the phonons' Boltzmann equation with three-phonon, four-phonon and isotope scattering, and wave-like tunnelling between branches, on forces from r²SCAN", "program": "The DFT code, phono3py 4.13 and FourPhonon 1.3, with our own scripts for the force constants", "known_error": "In our test of r²SCAN near 300 K on 44 crystals that are bonded in three dimensions, it lay typically 13% above single crystals' measured values and 50% above polycrystals', and one in ten was off by a factor of 2."}, "notes": ["The conductivity is a mean over directions, for the perfect lattice as it is at 0 K, whether or not that survives to this temperature.", "The force constants were fitted to the forces in 178 randomly displaced supercells, with Born charges found by perturbation theory with r²SCAN.", "The strongest bonds set the cubic forces' share, which says little of a loosely held atom.", "The carriers' medians are weighted by the heat that each mode carries, and that of the free path needn't be the product of the other two. These medians follow whichever modes still carry the heat, so more scattering can raise them.", "Branches are counted from the lowest at each wavevector.", "The phonons' mesh has 1,521 wavevectors, and a listed mode's share of the heat is that of all its equivalent wavevectors together. The modes nearest Γ also stand for the longer waves that the mesh misses, so their shares, and those of the lowest frequencies, depend on the mesh.", "Tunnelling between branches is in the conductivity, and is left out of the shares of the heat and of the medians.", "The crystal is taken as perfectly ordered, and any mixing of its elements on one kind of site, as in a solid solution, would usually lower the conductivity, and greatly if their masses differ widely.", "Wavevectors q are in the reciprocal axes of the conventional cell.", "The remaining notes are on the crystal's structure and ground state.", "The gap in r²SCAN is typically 20 to 30% too narrow, by our tests."], "values": {"conductivity_W_per_m_K": 14, "conductivity_by_axis_W_per_m_K": {"a": 17, "b": 17, "c": 9.7}, "isotopically_pure_conductivity_W_per_m_K": 15, "conductivity_in_100_nm_grains_W_per_m_K": 8.0, "conductivity_by_axis_within_one_100_nm_grain_W_per_m_K": {"a": 10, "b": 10, "c": 4.0}, "frequency_below_which_heat_is_carried_in_100_nm_grains_cm-1": {"50%": 117, "90%": 253}, "percent_of_heat_by_the_lowest_three_branches_in_100_nm_grains": 57, "lattice_thermal_diffusivity_mm2_per_s": 5.1, "isochoric_heat_capacity_MJ_per_m3_K": 2.82, "heat_carriers": {"median_free_path_nm": 76, "median_speed_km_per_s": 3.4, "median_lifetime_ps": 20, "percent_of_heat_capacity_that_carries_half_the_heat": 0.7}, "frequency_below_which_heat_is_carried_cm-1": {"50%": 71, "90%": 206}, "percent_of_heat_by_frequency_cm-1": {"0 to 50": 31, "50 to 100": 33, "100 to 150": 15, "150 to 200": 11, "200 to 250": 4, "250 to 300": 3, "over 300": 3}, "percent_of_heat_by_branch": {"1": 27, "2": 28, "3": 19, "4": 5, "5": 7, "6": 4, "7 to 21": 10}, "modes_that_carry_the_most_heat": [{"branch": 1, "at": "q = (1/13, 0, 0)", "equivalent_wavevectors": 6, "frequency_cm-1": 32, "speed_km_per_s": 3.8, "lifetime_ps": 110, "percent_of_heat": 5.0}, {"branch": 3, "at": "q = (1/13, 0, 0)", "equivalent_wavevectors": 6, "frequency_cm-1": 66, "speed_km_per_s": 6.7, "lifetime_ps": 33, "percent_of_heat": 4.6}, {"branch": 2, "at": "q = (1/13, 0, 0)", "equivalent_wavevectors": 6, "frequency_cm-1": 32, "speed_km_per_s": 3.4, "lifetime_ps": 110, "percent_of_heat": 4.1}, {"branch": 2, "at": "q = (1/13, 0, 1/3)", "equivalent_wavevectors": 6, "frequency_cm-1": 37, "speed_km_per_s": 3.5, "lifetime_ps": 120, "percent_of_heat": 3.7}, {"branch": 3, "at": "q = (0, 1/13, 1/3)", "equivalent_wavevectors": 6, "frequency_cm-1": 73, "speed_km_per_s": 6.7, "lifetime_ps": 29, "percent_of_heat": 3.4}, {"branch": 3, "at": "q = (1/13, 0, 1/3)", "equivalent_wavevectors": 6, "frequency_cm-1": 71, "speed_km_per_s": 6.6, "lifetime_ps": 23, "percent_of_heat": 2.6}, {"branch": 2, "at": "q = (0, 0, 1/3)", "equivalent_wavevectors": 2, "frequency_cm-1": 15, "speed_km_per_s": 3.5, "lifetime_ps": 470, "percent_of_heat": 2.4}, {"branch": 1, "at": "q = (0, 0, 1/3)", "equivalent_wavevectors": 2, "frequency_cm-1": 15, "speed_km_per_s": 3.5, "lifetime_ps": 470, "percent_of_heat": 2.4}], "heat_capacity_weighted_anharmonic_linewidth_percent_of_frequency": 2.0, "cubic_forces_at_classical_thermal_displacements_percent_of_harmonic": 16, "four_phonon_percent_of_heat_carrying_phonons_scattering": 7, "tunnelling_percent_of_conductivity": 2}, "structure": {"cell": {"a": 3.271, "c": 25.517}, "sites": [["Zn", "3a", 0, 0, 0], ["Sc", "3a", 0, 0, 0.2169], ["Ga", "3a", 0, 0, 0.4347], ["O", "3a", 0, 0, 0.102], ["O", "3a", 0, 0, 0.3575], ["O", "3a", 0, 0, 0.5113], ["O", "3a", 0, 0, 0.9234]], "relaxed_in": "r²SCAN", "starting_structure": "a calculated one, made by putting other elements into a structure from the Materials Project or the Crystallography Open Database and relaxing it with the learned potential PET-OMat"}, "ground_state": {"method": "r²SCAN", "program": "dft", "energy_above_hull_meV_per_atom": 36, "magnetic_order": "none"}, "notes_on_the_results": {"notes": ["The conductivity would be 8% higher without four-phonon scattering, and unchanged in the relaxation-time approximation.", "Our own correction for the longest sound waves, which phono3py's mesh samples poorly, gives 12% of the conductivity.", "The grains' walls are taken to scatter every phonon. The conductivity in grains includes 0.27 W/(m K) of tunnelling, which was calculated again with the walls' scattering added to the modes' widths. The values by axis within one grain include tunnelling.", "By the fitted force constants, the lowest optical mode at Γ is 106 cm⁻¹, moving the atoms mostly perpendicular to c, with 45% of its kinetic energy on Zn, 35% on Sc and 19% on O; and the lowest mode of the waves that double the cell, at q = (0, 0, 3/2), is 52 cm⁻¹, moving the atoms mostly perpendicular to c, with 35% of its kinetic energy on Ga, 28% on Zn, 23% on O and 14% on Sc. A mode can be low because its atoms are heavy, so these shares needn't show which atom is held most loosely.", "A separate calculation of its harmonic spectrum, by frozen waves, found no imaginary mode at its own wavevectors."]}, "run_times": {"this_property": ["Drawing of randomly displaced supercells: 2 s on 4 vCPUs (Intel Xeon).", "r²SCAN single point, 182 runs: from 4 s (21 atoms, 16 k-points) to 32 s (35 atoms, 12 k-points) on 4 vCPUs, summing to 38 min.", "r²SCAN DFPT permittivity and Born charges with their ground state (7 atoms, 256 k-points, further k-points of its own for the field's response): 21 s on 4 vCPUs (Intel Xeon).", "phono3py and FourPhonon, phonon Boltzmann transport with three-phonon scattering and randomly sampled four-phonon processes, after a fit of force constants to given forces (7 atoms, 1,521 three-phonon q-points): 5.3 min on 16 vCPUs (AMD EPYC).", "Together these used 4.0 vCPU-hours."]}}